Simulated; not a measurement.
{"formula": "Y2Sc3Pt2", "space_group": "C2/m", "property": "relaxed structure and formation energy", "method": {"name": "r²SCAN", "program": "dft", "known_error": "On alloys and other crystals with few anions or none in our tests, it missed measured formation enthalpies by 0.05 eV per atom and volumes by 1.5% on average. Its competing phases and elements may have used any of our builds. Put on one zero, their energies agreed within 0.13 meV per atom in nine of ten, but about one magnetic run in fifty ended in another state."}, "notes": ["A learned potential took the relaxation's first steps, and DFT finished it. No distortion of lower symmetry was looked for, except any that an order of spins or orbitals brings, so the crystal may be unstable against one.", "The values with spin–orbit coupling rest on a further run, with no atom moved and the spins started along c. All the others leave it out.", "The hull is built from a list of measured and predicted phases of these elements, in the same method. Most of those were relaxed by a learned potential and then loosely by DFT, which in a few left the potential's cell as it was.", "In our tests the cohesive energies of 22 transition metals missed by 0.4 eV per atom on average, and a compound carries its elements' errors in proportion.", "The states at the Fermi level are averaged over about 0.1 eV.", "A label such as Sc1 counts that element's sites, in the structure's order.", "The formation energy is relative to hcp Y (ferromagnetic in r²SCAN, unlike the real metal; the moments lower that metal by about 40 meV per Y atom), hcp Sc (ferromagnetic in r²SCAN, unlike the real metal; the moments lower that metal by about 40 meV per Sc atom) and fcc Pt.", "Our list of phases has no other structure of this formula, so none was compared.", "r²SCAN can give a metal moments that are too large, or that the real one lacks, and can choose the wrong order."], "caution": "Some of these results are doubtful; see the notes after them.", "values": {"formation_energy_eV_per_atom": -0.845, "energy_above_hull_meV_per_atom": 61, "cohesive_energy_eV_per_atom": 5.37, "band_gap_eV": 0.0, "states_at_fermi_level_per_eV_per_atom": 1.0, "unenhanced_sommerfeld_coefficient_mJ_per_K2_per_mol_of_atoms": 2.35, "density_g_per_cm3": 7.09, "volume_Å3_per_atom": 23.52, "magnetic_order": "ferromagnetic", "kind_of_order_is_decided_in_this_method": false, "net_moment_μB_per_formula_unit": 1.95, "formation_energy_with_spin_orbit_eV_per_atom": -0.843, "band_gap_with_spin_orbit_eV": 0.0, "states_at_fermi_level_with_spin_orbit_per_eV_per_atom": 0.96, "dimensions_of_bonding": 3, "is_polar": false, "nearest_neighbours_Å": {"Sc–Pt": 2.73, "Y–Pt": 2.96}, "neighbours": {"Y": "4 Pt (2 at 2.96, 1 at 3.58 and 1 at 3.65 Å, the nearest two 77° apart), 7 Sc at 3.44 to 3.65 Å and 4 Y (2 at 3.64 and 2 at 3.68 Å)", "Sc1": "4 Pt at 2.76 Å, 4 Sc (2 at 3.34 and 2 at 3.68 Å) and 6 Y (4 at 3.50 and 2 at 3.65 Å)", "Sc2": "3 Pt (2 at 2.73 and 1 at 2.80 Å), 6 Sc at 3.28 to 3.68 Å and 4 Y (2 at 3.44 and 2 at 3.48 Å)", "Pt": "5 Sc (2 at 2.73, 2 at 2.76 and 1 at 2.80 Å) and 4 Y (2 at 2.96, 1 at 3.58 and 1 at 3.65 Å)"}, "shortest_distances_of_other_pairs_Å": {"Pt–Pt": 3.68}, "lowest_mixture_of_other_formulas": [{"formula": "YScPt", "space_group": "Pnma", "share_of_atoms": 0.857, "formation_energy_eV_per_atom": -1.057, "structure_is_from": "our own calculations"}, {"formula": "Sc", "share_of_atoms": 0.143}], "energy_above_that_mixture_meV_per_atom": 61}, "structure": {"cell": {"a": 11.74, "b": 3.683, "c": 8.542, "beta": 116.93}, "sites": [["Y", "4i", 0.3486, 0, 0.2003], ["Sc", "2a", 0, 0, 0], ["Sc", "4i", 0.1212, 0, 0.4374], ["Pt", "4i", 0.3362, 0, 0.7655]], "relaxed_in": "r²SCAN", "before_relaxation": {"source": "a calculated one from the Alexandria database", "space_group": "C2/m", "cell": {"a": 11.649, "b": 3.726, "c": 8.476, "beta": 116.81}, "sites": [["Y", "4i", 0.3491, 0, 0.198], ["Sc", "2a", 0, 0, 0], ["Sc", "4i", 0.1183, 0, 0.4384], ["Pt", "4i", 0.3365, 0, 0.7659]]}}, "notes_on_the_results": {"notes": ["The magnetic order is undecided, since the lowest states are too close to rank with confidence."]}, "run_times": {"relaxation_and_ground_state": ["The learned potential PET-MAD, first guess at the structure, which DFT may not use (7 atoms): 11 s on 4 vCPUs (Intel Xeon).", "r²SCAN single point, 7 runs (7 atoms): from 12 s (240 k-points, light settings) to 31 s (240 k-points, spin-polarised, light settings) on 4 vCPUs (AMD EPYC), summing to 2.9 min.", "r²SCAN single point, 14 runs (spin-polarised): from 12 s (14 atoms, 108 k-points, light settings) to 1.7 min (28 atoms, 60 k-points, light settings) on 16 vCPUs (AMD EPYC), summing to 7.5 min.", "r²SCAN relaxation, 2 runs (spin-polarised, 7 steps): 31 s (14 atoms, 120 k-points) and 37 s (7 atoms, 240 k-points) on 16 vCPUs (AMD EPYC).", "r²SCAN single point with band energies (7 atoms, 648 k-points, bands at 377 k-points, spin-polarised): 25 s on 16 vCPUs (AMD EPYC).", "r²SCAN single point with density of states (7 atoms, 108 k-points, 864-point k-mesh for the density of states, spin-polarised): 16 s on 16 vCPUs (AMD EPYC).", "r²SCAN+SOC single point with density of states (7 atoms, 108 k-points, 864-point k-mesh for the density of states): 58 s on 16 vCPUs (AMD EPYC).", "Together these used 3.0 vCPU-hours."]}}